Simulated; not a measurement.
{"formula": "GaN", "space_group": "P6_3mc", "property": "point defect", "of": {"defect": "Ge on Ga's site"}, "method": {"name": "r²SCAN supercell at one k-point, searched from several starting structures in PBEsol, relaxed in VASP, given its energies by single points in our DFT code, corrected for its size, and set against HSE06's band edges, with VASP's changes of energy in a larger supercell of 140 atoms", "program": "VASP 6.6.1 for the supercells' structures, with our DFT code for their energies, our DFT code for the band edges and the permittivity, and pydefect 0.10.1 for the correction", "known_error": "Twenty donors' levels were 0.15 eV from measured ones on average, but the seven deeper than 0.1 eV were 0.4 off and the worst 1.4; formation energies were 0.5 eV off for Schottky and Frenkel pairs, nearly all in halides, and a like calculation of neutral oxygen vacancies was 0.8 eV off; those tests had no larger supercell. All those tests but the oxygen vacancies' had VASP's energies for the supercells, and not our DFT code's. The cells weren't relaxed again in our DFT code, which would usually change the energies only slightly."}, "notes": ["Charges from +1 to −1 were calculated, in a supercell of 72 atoms whose images lie 9.5 Å apart. There, at one mean-value k-point, away from Γ, VASP relaxed nine defect structures with PBEsol, and then, with r²SCAN, the best at each charge that the defect held. A relaxation stops, often at its first step in the second functional, once it is predicted to gain under 4 meV more in the first or 8 meV in the second, and that gain is counted. One that runs out of steps may have up to 50 meV left. The size correction (after Kumagai and Oba) uses a static permittivity of 9.6 to 10.6 by axis.", "The remaining notes are on the crystal's structure and ground state.", "The gap in r²SCAN is typically 20 to 30% too narrow, by our tests."], "caution": "Some of these results are doubtful; see the notes after them.", "values": {"host_band_gap_eV": 3.2, "stable_charges": [1, 0], "further_charges_may_be_stable": true, "transition_levels": [{"charges": "+1/0", "above_valence_band_eV": 3.17, "below_conduction_band_eV": 0.03, "kind": "shallow donor"}], "formation_energy_with_fermi_level_at_valence_band_top_eV": {"+1": -1.42, "0": 1.75}, "formation_energy_with_fermi_level_in_mid_gap_eV": 0.18, "growth_for_these_energies": {"favours_the_defect": "most", "chemical_potentials_from_elements_at_0_K_eV": {"Ge": 0.0, "Ga": -0.28}, "in_equilibrium_with": ["elemental Ge", "N₂ gas at 1000 K and 1 bar"]}}, "measured": ["Measured on GaN (P63mc): defect level below the conduction band 30 meV (for Ge, donor, Ga site, optical studies).", "Measured on GaN (P63mc): defect level below the conduction band 30 meV, or 0.03 eV (for Ge, donor, Ga site, optical studies)."], "structure": {"cell": {"a": 3.183, "c": 5.183}, "sites": [["Ga", "2b", "1/3", "2/3", 0], ["N", "2b", "1/3", "2/3", 0.3768]], "relaxed_in": "r²SCAN", "starting_structure": "a calculated one from the Materials Project"}, "ground_state": {"method": "r²SCAN", "program": "our DFT code", "energy_above_hull_meV_per_atom": 0, "magnetic_order": "none"}, "notes_on_the_results": {"notes": ["Aligned by the mean electrostatic potential, HSE06's valence-band top lies 0.56 eV below r²SCAN's, and its conduction-band bottom 0.30 eV above r²SCAN's, whose gap is 2.34 eV with the supercell's settings. Unless it is said below, a deep level stays put while those edges move, so its depth changes by that edge's shift.", "The formation energies and levels are from single points in our DFT code with r²SCAN, at the same k-point, on the structures that VASP relaxed: the perfect cell's and the defect's at charges of +1 and −1. The elements' energies are our DFT code's too, as the chemical potentials are. The structures, the spins, the orbitals that decide which states count, the band masses and the changes in the larger supercell are VASP's. So are r²SCAN's own gap and band edges above.", "With r²SCAN, VASP also relaxed the states that are stable or nearly so in a larger supercell, of 140 atoms whose images lie 12.2 Å apart, and corrected them likewise. That changed their energies by −0.03 eV at +1. The results include those changes, while the structures and any other state's energy are the first cell's. Counting from the valence-band top, the first cell alone gave (+1/0) shallow, about 0.027 eV from the conduction-band bottom by a hydrogen-like model.", "The level (+1/0) is shallow: no deeper state of its electron was found by a search that began in PBEsol, and a hydrogen-like model with a calculated band mass of 0.19 free-electron masses binds it by roughly 0.027 eV.", "At a charge of +1, it has 4 N at 1.89 Å, where Ga had 4 N at 1.95 Å.", "At a charge of −1 each of the search's usual starting structures that settled in PBEsol left the extra electrons in its conduction band, which lies too low, or just below it, in an orbital that reaches far from the defect. In the perfect supercell, the best of nine other k-points puts the lowest empty level 1.28 eV higher than the usual one does. So three distorted starting structures were relaxed again at that k-point, whose total energies can't be set against the usual one's. The lowest structure that kept those electrons localised was relaxed in r²SCAN at the usual k-point, and kept them there too. Their orbital's largest share, 29%, is on the added Ge.", "With the Fermi level at the valence-band top, the formation energy is 6.52 eV at a charge of −1. By these runs that charge is never stable, and in a larger cell the defect may not keep it.", "N₂ is taken as no richer than at 1000 K and 1 bar, and all else is at 0 K. With the Fermi level less than 1.42 eV above the valence-band top its energy is below zero, so it would form until it had pushed the Fermi level back.", "A DX centre isn't ruled out, since the search tried only a few distorted starting structures at a charge of −1. Only the nearest neighbours are listed, so longer bonds may be left out. HSE06 often makes so wide a gap too narrow, by a few tenths of an eV or, in the widest, by over 2 eV, so levels may lie further from one edge or both than is given, and one just inside the true gap may be missed. The edges' error also passes into the formation energies of charged states, and of those with a shallow or localised carrier."]}, "run_times": {"this_property": ["Our DFT code, r²SCAN single point, 4 runs: from 5 s (4 atoms, 245 k-points) to 19 s (72 atoms, 1 k-point) on 4 vCPUs, summing to 61 s.", "Our DFT code, HSE06 single point (4 atoms, 245 k-points): 9 s on 16 vCPUs (AMD EPYC).", "Our DFT code, r²SCAN single point with band energies (4 atoms, 486 k-points, bands at 4 k-points): 3 s on 4 vCPUs (AMD EPYC).", "Our DFT code, r²SCAN DFPT Γ-point phonons, permittivity and Born charges with their ground state (4 atoms, 486 k-points, 486-point k-mesh for the density and further k-points of its own for the field's response): 17 s on 4 vCPUs (AMD EPYC).", "pydefect, finite-size charge corrections, 10 runs: 2 to 4 s each on 4 vCPUs, summing to 23 s.", "Its runs, timed or not, include those on the perfect crystal, and any on an element, but not those behind its hull of competing phases."]}}